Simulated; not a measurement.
{"formula": "Pb2V2O5(SeO3)2", "space_group": "P-1", "property": "the gap and the moments in a hybrid functional", "method": {"name": "a hybrid functional, starting from the crystal as relaxed in r²SCAN", "program": "dft", "settings": {"hybrid": "B3LYP"}, "run_in": "B3LYP", "as_run": ["The DFT code calculated the crystal as relaxed in r²SCAN, with no atom moved, in B3LYP, which has 20% exact exchange at every range, with parameters fitted to molecules."], "in_general": "Bands and any moments are made self-consistent in the hybrid from the ground state's magnetic order, with atoms held and without spin–orbit coupling. The less a crystal screens, the more exact exchange it needs. In our tests against 125 nonmagnetic solids' measured gaps, HSE06 was mostly nearer where PBE0 gave under 5 eV, which averaged 0.5 too wide. PBE0 was nearer above. Beyond 6.5 eV both fell short. The DFT code gives the levels and the moments, and our own scripts find the band edges among them.", "caveats": ["Spin–orbit coupling, which is left out, may narrow this gap. In our tests on 186 insulators with lead, pooled over methods from PBE and r²SCAN to hybrids and G₀W₀, it took 0.3 eV off the gap in the median, and up to 1.4."]}, "notes": ["The DFT code calculated the crystal as relaxed in r²SCAN, with no atom moved, in B3LYP, which has 20% exact exchange at every range, with parameters fitted to molecules."], "structure": {"cell": {"a": 6.864, "b": 7.191, "c": 9.865, "alpha": 96.62, "beta": 93.55, "gamma": 95.54}, "sites": [["Pb", "2i", 0.1308, 0.4494, 0.2516], ["Pb", "2i", 0.1761, 0.1435, 0.8937], ["V", "2i", 0.333, 0.9433, 0.2474], ["V", "2i", 0.3403, 0.8387, 0.5507], ["Se", "2i", 0.3347, 0.661, 0.9525], ["Se", "2i", 0.3407, 0.4032, 0.5993], ["O", "2i", 0.119, 0.75, 0.9224], ["O", "2i", 0.1204, 0.7327, 0.532], ["O", "2i", 0.1345, 0.7827, 0.2253], ["O", "2i", 0.23, 0.3945, 0.7458], ["O", "2i", 0.2575, 0.1216, 0.1764], ["O", "2i", 0.2659, 0.471, 0.0364], ["O", "2i", 0.3328, 0.0226, 0.4328], ["O", "2i", 0.3666, 0.9745, 0.7078], ["O", "2i", 0.4472, 0.7008, 0.3709], ["O", "2i", 0.4512, 0.819, 0.0893], ["O", "2i", 0.4609, 0.6306, 0.6261]], "relaxed_in": "r²SCAN", "starting_structure": "a measured one from the Crystallography Open Database"}, "values": {"band_gap_by_B3LYP_in_eV": 3.99}, "notes_on_the_results": {"notes": ["Band gap (B3LYP): 3.99 eV, indirect, from a point near k = (0.34, 0.11, −0.43) to a point near k = (−0.44, 0.37, 0.36). The least direct gap is 4.04 eV, at a point near k = (0.45, 0.34, −0.57). Spin–orbit coupling, which is left out, may narrow this gap. In our tests on 186 insulators with lead, pooled over methods from PBE and r²SCAN to hybrids and G₀W₀, it took 0.3 eV off the gap in the median, and up to 1.4. r²SCAN's own gap is 2.65 eV, and its least direct gap is 2.70 eV. Here k is in the reciprocal axes of the conventional cell."]}, "run_times": {"this_calculation": ["B3LYP single point with band energies (34 atoms, 24 k-points, bands at 7 k-points): 82 s on 32 vCPUs (AMD EPYC)."]}}